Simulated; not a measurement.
{"formula": "Sr2Ca2Bi2Se", "space_group": "I4/mmm", "property": "infrared spectrum", "method": {"name": "r²SCAN+rVV10, from the harmonic vibrations at Γ and the Born charges, with the response to a field in r²SCAN", "program": "dft", "known_error": "In our tests of r²SCAN on 200 measured infrared and Raman lines of 41 crystals, half of the frequencies were within 1.6% and nine in ten within 7%, soft ones worst, but no intensity was compared with a measurement."}, "notes": ["By symmetry, the optical modes are 2A1g + 2Eg, seen in Raman spectra alone; 3A2u + 4Eu, seen in infrared spectra alone; and B2u, seen in neither.", "Only a few kinds of bond are examined in naming a mode's motion, so it may also stretch others.", "The lines are at their harmonic, transverse frequencies. Stability away from Γ wasn't calculated. Intensities are areas, averaged over directions and for a mole of the formula as it's written. A relative one has the largest as 100, and is null where symmetry forbids the line. Brackets give the direction of the field that is absorbed. Only the main shares of the kinetic energy are given.", "The remaining notes are on the crystal's structure and ground state.", "The ground state's two gaps alone don't show whether spin–orbit coupling has inverted the bands.", "Without spin–orbit coupling, the gap in r²SCAN+rVV10 of a compound of Pb, Bi or Po can be far wider than the real one, as it is in PbTe and Bi₂Te₃.", "With spin–orbit coupling a gap in r²SCAN+rVV10 is usually too narrow, unless the bands are inverted, so it needn't be nearer the real one than the gap without."], "caution": "Some of these results are doubtful; see the notes after them.", "structure": {"cell": {"a": 5.328, "c": 17.425}, "sites": [["Sr", "4e", 0, 0, 0.1771], ["Ca", "4c", 0, 0.5, 0], ["Bi", "4e", 0, 0, 0.3696], ["Se", "2a", 0, 0, 0]], "relaxed_in": "r²SCAN+rVV10", "starting_structure": "a calculated one from the Alexandria database"}, "values": {"infrared_active_lines": 7, "strongest_line_cm-1": 352, "its_intensity_km_per_mol": 383, "total_intensity_km_per_mol": 1906, "highest_polar_longitudinal_frequency_cm-1": 358, "lines": [{"frequency_cm-1": 34, "symmetry": "Eu (⊥ c)", "relative_intensity": 100, "raman_active": false, "kinetic_energy": "Sr 75%, Bi 23%"}, {"frequency_cm-1": 45, "symmetry": "Eg", "relative_intensity": null, "raman_active": true, "kinetic_energy": "Bi 98%"}, {"frequency_cm-1": 59, "symmetry": "Eg", "relative_intensity": null, "raman_active": true, "kinetic_energy": "Sr 98%"}, {"frequency_cm-1": 78, "symmetry": "B2u", "relative_intensity": null, "raman_active": false, "kinetic_energy": "Ca 100%"}, {"frequency_cm-1": 78, "symmetry": "Eu (⊥ c)", "relative_intensity": 90, "raman_active": false, "kinetic_energy": "Ca 65%, Bi 19%"}, {"frequency_cm-1": 79, "symmetry": "A1g", "relative_intensity": null, "raman_active": true, "kinetic_energy": "Bi 97%"}, {"frequency_cm-1": 98, "symmetry": "A2u (∥ c)", "relative_intensity": 32, "raman_active": false, "kinetic_energy": "Bi 43%, Se 26%, Sr 21%"}, {"frequency_cm-1": 98, "symmetry": "Eu (⊥ c)", "relative_intensity": 82, "raman_active": false, "kinetic_energy": "Ca 51%, Se 46%"}, {"frequency_cm-1": 120, "symmetry": "A2u (∥ c)", "relative_intensity": 89, "raman_active": false, "kinetic_energy": "Se 49%, Ca 47%"}, {"frequency_cm-1": 132, "symmetry": "A1g", "relative_intensity": null, "raman_active": true, "kinetic_energy": "Sr 97%"}, {"frequency_cm-1": 158, "symmetry": "A2u (∥ c)", "relative_intensity": 5, "raman_active": false, "kinetic_energy": "Sr 53%, Ca 32%"}, {"frequency_cm-1": 352, "symmetry": "Eu (⊥ c)", "relative_intensity": 100, "raman_active": false, "kinetic_energy": "Ca 72%, Se 28%", "motion": "stretches Ca–Se"}]}, "ground_state": {"method": "r²SCAN+rVV10", "program": "dft", "energy_above_hull_meV_per_atom": 77, "magnetic_order": "none"}, "notes_on_the_results": {"notes": ["The second strongest line, at 34 cm⁻¹, is 100% as strong as the strongest, so a small error could make them change places.", "The Born charges, as means over directions and each element's atoms, are 2.46 for Sr, 2.36 for Ca, −3.29 for Bi and −3.07 for Se. A line's dipole needn't follow from the mean Born charges, since their principal values run from 1.97 to 3.01 for Ca.", "Spin–orbit coupling may invert the bands, and these values, which leave it out, could then be far off."]}, "run_times": {"this_property": ["r²SCAN+rVV10 finite-difference Γ-point phonons with their ground state, 2 runs (7 atoms): 27 s (100 k-points) and 2.5 min (392 k-points) on 16 vCPUs (Intel Xeon).", "r²SCAN DFPT permittivity and Born charges with their ground state (7 atoms, 100 k-points, further k-points of its own for the field's response): 22 s on 16 vCPUs (AMD EPYC).", "Together these used 53 vCPU-minutes."]}}